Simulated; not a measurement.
{"formula": "CaV2O4", "space_group": "P1", "property": "orbital make-up of the electronic states", "method": {"name": "r²SCAN+U (U = 1 eV on V), with Löwdin's projections of the states", "program": "our DFT code", "known_error": "In our tests on eleven compounds of Cr to Ni, VASP's U, which acts on other orbitals than our DFT code's, gave the d states 1 to 9 points more of the valence edge, in one made the lowest empty state another band's, and moved the d states' centre up by up to 0.4 eV and the anion's p down by up to 0.6 in the five where those were compared, while another choice of orbitals often changes a share by 10 to 60% of itself."}, "notes": ["Our DFT code projects the states on free atoms' orbitals, made orthogonal by Löwdin's method, and our own script averages over energy, so counts and shares are approximate.", "A shell's centre is the mean energy of the middle 80% of its filled states, over all its element's atoms, and its marks are the means around their 10% and 90% points. Its count includes its share of the bonds, so a formally empty shell has one too.", "What a shell has below the lowest energy that is counted, as in the 2s bands of N, O and F, is left out, so its count can be short.", "Energies are from the valence-band top, and states are counted down to −12 eV. A shell may have gaps between its marks, so its centre is a mean and needn't be a level. Weight in a distant band can pull a mark far out, and the centre too.", "The U lowers the filled states of the shell that it acts on and raises the empty ones, so these figures depend on its size.", "The shares of the highest filled and the lowest empty state are means over any states that are degenerate with them. Those within 0.3 eV can differ, since a flatter band nearby can outweigh that state.", "The rest of the states lies in shells that aren't named, such as most elements' outer s, or in no orbital, as between the atoms. Most metals' empty p shells aren't projected on, so their neighbours' counts and shares take in part of that weight.", "The empty d shell of Ca is projected on for the shares, and not for the counts.", "The d shell of Ca is wide enough to take in part of the neighbours' states, so its weight in the filled states can be too high.", "The remaining notes are on the crystal's structure and ground state.", "In our tests on oxides, the gap in r²SCAN with a U missed measured ones by 0.5 eV on average, and was about as often too wide as too narrow.", "r²SCAN+U can choose the wrong magnetic order, or give one to a crystal that really has none.", "With a U, an order of the d orbitals can distort a crystal far more than it really does."], "caution": "The crystal's structure or ground state is in some doubt; see the notes after the results.", "structure": {"cell": {"a": 6.142, "b": 6.159, "c": 15.244, "alpha": 88.45, "beta": 88.16, "gamma": 61.77}, "sites": [["Ca", "1a", 0, 0, 0], ["Ca", "1a", 0.0008, 0.0048, 0.2439], ["Ca", "1a", 0.3387, 0.3363, 0.3339], ["Ca", "1a", 0.341, 0.3384, 0.956], ["Ca", "1a", 0.3427, 0.344, 0.5823], ["Ca", "1a", 0.6776, 0.6794, 0.6668], ["V", "1a", 0.0036, 0.4997, 0.1257], ["V", "1a", 0.0116, 0.0104, 0.6178], ["V", "1a", 0.1727, 0.1753, 0.7859], ["V", "1a", 0.1744, 0.6892, 0.7877], ["V", "1a", 0.341, 0.8409, 0.4552], ["V", "1a", 0.4949, 0.0066, 0.1254], ["V", "1a", 0.4982, 0.504, 0.1257], ["V", "1a", 0.6701, 0.6694, 0.2908], ["V", "1a", 0.6745, 0.6794, 0.9106], ["V", "1a", 0.6848, 0.1762, 0.7855], ["V", "1a", 0.8388, 0.3422, 0.4556], ["V", "1a", 0.8404, 0.8399, 0.4554], ["O", "1a", 0.0112, 0.5116, 0.8584], ["O", "1a", 0.0208, 0.9982, 0.3894], ["O", "1a", 0.1415, 0.1671, 0.5291], ["O", "1a", 0.1503, 0.7266, 0.5371], ["O", "1a", 0.1791, 0.1853, 0.0625], ["O", "1a", 0.1908, 0.6357, 0.059], ["O", "1a", 0.2932, 0.8879, 0.7104], ["O", "1a", 0.3251, 0.3317, 0.1941], ["O", "1a", 0.3542, 0.3402, 0.7274], ["O", "1a", 0.3857, 0.802, 0.2009], ["O", "1a", 0.4993, 0.5259, 0.8556], ["O", "1a", 0.5156, 0.0104, 0.8612], ["O", "1a", 0.534, 0.95, 0.3745], ["O", "1a", 0.5396, 0.5174, 0.3832], ["O", "1a", 0.6345, 0.1942, 0.0594], ["O", "1a", 0.6585, 0.6841, 0.5226], ["O", "1a", 0.6728, 0.6763, 0.0358], ["O", "1a", 0.7187, 0.142, 0.5301], ["O", "1a", 0.7958, 0.3933, 0.2037], ["O", "1a", 0.8032, 0.8121, 0.1971], ["O", "1a", 0.8689, 0.2911, 0.7043], ["O", "1a", 0.8842, 0.8599, 0.7108], ["O", "1a", 0.9591, 0.5399, 0.3822], ["O", "1a", 0.996, 0.0243, 0.8537]], "relaxed_in": "r²SCAN+U (U = 1 eV on V)", "starting_structure": "a calculated one from the Materials Project"}, "values": {"filled_shells": {"V 3d": {"electrons_per_atom": 3.1, "centre_eV": -2.65, "lower_mark_eV": -5.8, "upper_mark_eV": -0.4}, "O 2p": {"electrons_per_atom": 5.1, "centre_eV": -4.44, "lower_mark_eV": -6.0, "upper_mark_eV": -2.8}}, "shares_within_0.3_eV_of_the_valence_band_top_percent": {"V 3d": 76, "O 2p": 21, "Ca 3d": 1, "the rest": 2}, "shares_within_0.3_eV_of_the_conduction_band_bottom_percent": {"V 3d": 87, "O 2p": 10, "Ca 3d": 1, "the rest": 2}, "shares_of_the_highest_filled_state_percent": {"V 3d": 72, "O 2p": 25, "Ca 3d": 1, "the rest": 2}, "shares_of_the_lowest_empty_state_percent": {"V 3d": 86, "O 2p": 10, "Ca 3d": 2, "the rest": 2}, "other_spins_edge_below_the_valence_band_top_eV": 0.2, "other_spins_edge_above_the_conduction_band_bottom_eV": 0.4, "top_and_bottom_have_opposite_spins": false}, "ground_state": {"method": "r²SCAN+U", "program": "our DFT code", "energy_above_hull_meV_per_atom": 85, "magnetic_order": "ferrimagnetic", "kind_of_order_is_decided_in_this_method": false}, "notes_on_the_results": {"notes": ["The remaining notes are on the crystal's structure and ground state.", "The crystal's relaxation began in space group Cm with 42 atoms in the primitive cell, and didn't keep that symmetry.", "The crystal lies 85 meV per atom above another structure of this formula, one from the Materials Project in space group P2_1/c.", "The magnetic order is undecided, since the lowest states are too close to rank with confidence.", "The electrons with a U may settle in several states, and this is the lowest that a search found in this cell."]}, "run_times": {"this_property": ["Our DFT code, r²SCAN+U single point with density of states, 2 runs (42 atoms, 108 k-points, 400-point k-mesh for the density of states, spin-polarised): 23 to 26 min each on 16 vCPUs (AMD EPYC).", "Of these, the runs added for the analysis of the shells (methods run: r²SCAN+U) used 6.9 vCPU-hours.", "Of these, the runs added for the analysis of the band edges (methods run: r²SCAN+U) used 6.2 vCPU-hours.", "A calculation may also rest on runs that weren't added for it."]}}